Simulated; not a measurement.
{"formula": "Y6SnBi2Te3", "space_group": "C2/m", "property": "orbital make-up of the electronic states", "method": {"name": "r²SCAN+rVV10, with Löwdin's projections of the states", "program": "our DFT code", "known_error": "In our tests on 61 crystals, our DFT code and VASP agreed within 0.05 eV on a centre and 1 point on a share nine times in ten, but another choice of orbitals often changes a share by 10 to 60% of itself, and typically moves a centre by 0.1 eV, or by 0.3 for an early metal's d and 0.7 for a metal's p."}, "notes": ["Our DFT code projects the states on free atoms' orbitals, made orthogonal by Löwdin's method, and our own script averages over energy, so counts and shares are approximate.", "A shell's centre is the mean energy of the middle 80% of its filled states, over all its element's atoms, and its marks are the means around their 10% and 90% points. Its count includes its share of the bonds, so a formally empty shell has one too.", "Energies are from the Fermi level, and states are counted down to −17 eV. A shell may have gaps between its marks, so its centre is a mean and needn't be a level. Weight in a distant band can pull a mark far out, and the centre too.", "Densities of states are of both spins, and are converged to about 5%, except beside narrow peaks and in dips. Those at the Fermi level are averaged over about 0.1 eV, so beside a steep edge they take in its tail.", "The rest of the states lies in shells that aren't named, such as most elements' outer s, or in no orbital, as between the atoms. Most metals' empty p shells aren't projected on, so their neighbours' counts and shares take in part of that weight.", "The d shell of Y is wide enough to take in part of the neighbours' states, so its weight in the filled states and at the Fermi level can be too high.", "These states are calculated without spin–orbit coupling, which would split Bi 6p, Sn 5p and Te 5p."], "structure": {"cell": {"a": 19.146, "b": 4.397, "c": 8.782, "beta": 103.07}, "sites": [["Y", "4i", 0.1613, 0, 0.0828], ["Y", "4i", 0.1672, 0, 0.5808], ["Y", "4i", 0.5001, 0, 0.238], ["Sn", "2a", 0, 0, 0], ["Bi", "4i", 0.3332, 0, 0.6661], ["Te", "2c", 0, 0, 0.5], ["Te", "4i", 0.3313, 0, 0.1664]], "relaxed_in": "r²SCAN+rVV10", "starting_structure": "a calculated one from the Alexandria database"}, "values": {"filled_shells": {"Y 4d": {"electrons_per_atom": 2.1, "centre_eV": null, "lower_mark_eV": null, "upper_mark_eV": -0.6}, "Sn 5s": {"electrons_per_atom": 1.4, "centre_eV": -7.62, "lower_mark_eV": -7.9, "upper_mark_eV": -6.3}, "Sn 5p": {"electrons_per_atom": 3.3, "centre_eV": -1.94, "lower_mark_eV": -3.7, "upper_mark_eV": -1.2}, "Bi 6s": {"electrons_per_atom": 1.6, "centre_eV": -11.47, "lower_mark_eV": -11.7, "upper_mark_eV": -11.1}, "Bi 6p": {"electrons_per_atom": 3.9, "centre_eV": -2.88, "lower_mark_eV": -4.4, "upper_mark_eV": -1.9}, "Te 5s": {"electrons_per_atom": 1.6, "centre_eV": -12.67, "lower_mark_eV": -13.0, "upper_mark_eV": -12.2}, "Te 5p": {"electrons_per_atom": 4.6, "centre_eV": -4.37, "lower_mark_eV": -5.4, "upper_mark_eV": -3.0}}, "states_at_the_fermi_level_per_eV_per_atom": 0.31, "mean_states_per_eV_per_atom_in_ranges_from_the_fermi_level": {"−1.5 to 0 eV": 0.21, "−0.3 to 0 eV": 0.28, "0 to 0.3 eV": 0.35, "0 to 1.5 eV": 0.66}, "shares_at_the_fermi_level_percent": {"Y 4d": 82, "Te 5p": 5, "Bi 6p": 5, "Sn 5p": 3, "the rest": 6}, "states_at_the_fermi_level_per_eV_per_atom_of_its_element": {"Y 4d": 0.5, "Sn 5s": 0.003, "Sn 5p": 0.096, "Bi 6s": 0.003, "Bi 6p": 0.084, "Te 5s": 0.004, "Te 5p": 0.06}}, "ground_state": {"method": "r²SCAN+rVV10", "program": "our DFT code", "energy_above_hull_meV_per_atom": 9, "magnetic_order": "none"}, "notes_on_the_results": {"notes": ["Part of Y 4d lies far down, among the s bands, which pull its lower mark down to −8.4 eV, and can pull its centre too, which comes out at −3.05 eV, so neither is given as a value.", "Within 1.5 eV of the Fermi level the density of states, per eV and atom and averaged over about 0.1 eV, is highest (1.11) at the upper end of that range. Within 1.5 eV of the Fermi level it is lowest (0.11) at −0.80 eV."]}, "run_times": {"this_property": ["Our DFT code, r²SCAN+rVV10 single point with density of states (12 atoms, 256 k-points, 1,800-point k-mesh for the density of states): 1.8 min on 16 vCPUs (AMD EPYC)."]}}